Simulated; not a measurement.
{"formula": "Sr2Sb2O7", "space_group": "Imma", "property": "a calculation that gave no result", "of": {"calculation": "a search for hops in a learned potential", "settings": {"ion": "Sr", "by": "interstitial"}}, "method": {"name": "a search for hops in a learned potential, for the crystal as relaxed in r²SCAN", "program": "UPET 0.3.1, and the DFT code"}, "notes": ["The remaining notes are on the crystal's structure and ground state.", "The gap in r²SCAN is typically 20 to 30% too narrow, by our tests."], "structure": {"cell": {"a": 7.483, "b": 10.4, "c": 7.713}, "sites": [["Sr", "4a", 0, 0, 0], ["Sr", "4c", 0.25, 0.25, 0.25], ["Sb", "4b", 0, 0, 0.5], ["Sb", "4d", 0.25, 0.25, 0.75], ["O", "4e", 0, 0.25, 0.8467], ["O", "8h", 0, 0.0913, 0.2819], ["O", "16j", 0.203, 0.1188, 0.5695]], "relaxed_in": "r²SCAN", "starting_structure": "a calculated one from the Materials Project"}, "ground_state": {"method": "r²SCAN", "program": "dft", "energy_above_hull_meV_per_atom": 0, "magnetic_order": "none"}, "notes_on_the_results": {"notes": ["No barrier is given for interstitial Sr in all three directions, since the search in the learned potential failed to reach the saddle of a hop that may decide the barrier, and a second search, in PET-OMat, gave no sound path either. So DFT had no sound path to calculate. The search ran in the learned potential PET-MAD, in a supercell of 88 atoms that repeats every 10.7 Å, with the crystal's lattice held. The interstitial and its saddles were then relaxed again in a cell of 176 atoms (12.9 Å), whose energies are given. The potential has no notion of charge. The interstitial can rest in several forms. Form A is a pair of Sr atoms 2.64 Å apart that share one Sr2 site. Form B, which is 0.06 eV higher, is at (0.00, 0.25, 0.06), with 3 O at 2.22 to 2.35 Å, 4 more O at 2.71 Å, 2 Sb at 3.21 Å and 4 Sr at 2.94 to 2.99 Å. Form C, which is 0.02 eV higher, is at (0.50, 0.25, 0.04), with 6 O at 2.28 to 2.33 Å, 1 more O at 2.93 Å, 4 Sb at 2.87 to 3.05 Å and 2 Sr at 2.97 Å. Form D, which is 0.84 eV higher, is at (0.25, 0.06, 0.25), with 6 O at 2.25 to 2.49 Å, 3 Sb at 2.95 to 3.25 Å and 3 Sr at 2.81 to 3.03 Å. Energies are counted from the interstitial's lowest form. The interstitial's lowest hops are one from form A to form B, in which 2 atoms move together, by 1.37 and 1.32 Å, with its saddle at 0.10 eV; one from form D to form D, in which 2 atoms move together, by 2.01 and 2.01 Å, at 0.86 eV; one from form A to form D, in which 2 atoms move together, by 2.38 and 1.32 Å, at 1.14 eV; one from form A to form C, in which 2 atoms move together, by 2.43 and 1.32 Å, at 1.20 eV; one from form D to form D, in which 2 atoms move together, by 2.72 and 2.72 Å, at 1.38 eV. Of 45 candidate hops, 25 were followed to a saddle, and 13 of those proved to be several hops in a row. The search dropped 9 of the 45 beforehand, for lying over about 5 eV halfway or for sliding to another resting place. As the potential relaxes them, without DFT, the hops that it followed to a saddle cross the crystal in all three directions at 1.38 eV, which is at best an upper limit. That figure doesn't count as a value. Halfway along, and roughly relaxed by the potential in the smaller cell, 2 hops whose saddles weren't reached lie at 0.36 eV and 1.14 eV. The search broke down there, so that is no result. One of their bands had its highest image at 1.51 eV when given up, which is no result either. The search was then repeated with PET-OMat as the potential. As the potential relaxes them, without DFT, the hops that it followed to a saddle cross the crystal in all three directions at 1.33 eV, which is at best an upper limit. That figure doesn't count as a value. Halfway along, and roughly relaxed by the potential in the smaller cell, one hop whose saddle wasn't reached lies at 1.53 eV. The search broke down there, so that is no result. Every barrier, place, length and energy here, but the perfect crystal's, comes from structures that the learned potential relaxed and DFT didn't. Fixed settings of the search for hops, unless a run says otherwise: BFGS relaxes the defect's forms to 0.015 eV/Å or for 150 steps, whichever comes first. Each hop is first relaxed halfway along, in up to 5 of the roomiest ways past the atoms in between. Only hops that may bear on a barrier, and a few more, get a band, by one of those ways. Another way gets one only if its middle lies below that band's top, so a lower way can be missed. A band starts with 5 to 9 images between its ends, and has springs of 1 eV/Å² and the improved tangent. FIRE moves it to 0.3 eV/Å or for 25 steps, and then, with its top image climbing and looser limits for the others, to 0.04 eV/Å or for 80 steps. A band that passes a resting place is split there. A top image that hasn't settled is then moved on its own, by BFGS. A hop is given up if its ends relax to other places, if over 0.12 eV/Å is left on its top image, or if an atom jumps over 2.2 Å between images. In a larger cell BFGS relaxes each form and saddle to 0.01 eV/Å or for 110 steps, with a saddle kept from moving along its unstable mode, or along its band if none is found. It counts as lost there if its fastest atom's distance to one of its 4 nearest neighbours changes by over 0.3 Å. Any band still running 120 minutes into the search is stopped, and so is any relaxation at 180 minutes. Fixed settings of the denser bands in PET-MAD: up to 12 hops that still have no saddle, and may decide the easiest path or the barrier that was asked for, get such bands from two starts, and keep the lower. Those have 7 to 35 images between their ends, whatever number the run has set, and springs of 5 eV/Å². FIRE moves them whole for up to 250 steps, and only then do their top images climb, by BFGS. They are given up 220 minutes into the search, and in this potential the search's other two limits on time are 180 minutes longer than usual. In the supercell the potential has 0.12 eV for the saddle that limits its own easiest path, and on the same structures, with no atom moved, a second potential, PET-OMat, has 0.11 eV."]}, "run_times": {"this_calculation": ["The learned potential PET-MAD, relaxations and nudged elastic bands for an interstitial's hops, then single points of the smaller cell in PET-OMat (89 atoms, at least 25 paths, minima and saddles relaxed again with 177 atoms): 4.7 h on 16 vCPUs (AMD EPYC).", "The learned potential PET-OMat, relaxations and nudged elastic bands for an interstitial's hops, then single points of the smaller cell in PET-MAD (89 atoms, at least 28 paths, minima and saddles relaxed again with 177 atoms): 3.9 h on 16 vCPUs (Intel Xeon).", "Together these used 137 vCPU-hours."]}}